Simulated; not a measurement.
{"material": "amorphous Ta₆₀La₂₄Al₁₆ oxide", "family": "optical oxide films and glasses", "design": {"base": "Ta", "second": "La", "second_percent": 24, "third": "Al", "third_percent": 16, "fourth": null, "fourth_percent": 0}, "nominal_atomic_percent": {"Al": 5.16, "La": 7.74, "O": 67.74, "Ta": 19.35}, "method": "One cell of this glass, which learned potentials quenched from the melt and DFT then relaxed. One cell's values scatter about the glass's. Springs kept the hot anions from pairing. So fast a quench leaves more disorder than a real glass has, and the composition may really crystallise or unmix. VASP then calculated the cells in r²SCAN+rVV10 at one k-point, without spin. A cell counts as relaxed if no force is over 0.15 eV/Å. A learned potential proposes how the ions follow a strain or a field, and directions in which it slides are pinned. That can leave one cell's modulus a fifth too high. The moduli are Voigt's averages, an upper bound. Neighbours are counted within 1.32 times the cation's usual distance to its three nearest anions, and their means are over the cations. The mean bond length averages each kind of bond's median. The formation energy is from the elements' crystals and molecules, whose runs had their own cutoff and k-meshes, with no correction. The electrons' responses are plain r²SCAN's. The spectrum is of independent electrons on a finer mesh, with the empty bands raised by HSE06's shift. Tauc's line is fitted where α is 30,000 to 200,000 per cm, and no gap is given where it ends well below the cells' lowest transitions. The index is at 633 nm, from ε∞ in a finite field, with that spectrum's dispersion.", "check_against_measurements": {"summary": "Against measurements on dense films and bulk glasses of oxides and oxynitrides, this method's mean error, and its root-mean-square error in a change, were: density 1% low and 5% (45 cases); Young's modulus 18% low and 21% (29 cases); index 1% high and 3% (34 cases); dielectric constant κ 3% low and 37% (76 cases); Tauc gap 13% low and 23% (31 cases, and 1 with no value). Over amorphous materials of all sorts, they were 1% high and 2% for 50 bond lengths, and 1% high and 13% for 53 coordination numbers. No formation energy or thermal conductivity was compared.", "properties": {"density": {"bar": "met", "least_change_taken_as_resolved": "12%"}, "Young's modulus": {"bar": "missed, with an error in a change of 21% (23% among films), against a bar of 11% and 64% for predicting no change", "least_change_taken_as_resolved": "26%"}, "refractive index": {"bar": "missed, with an error in a change of 4.1% among films, against a bar of 3.5% and 19% for predicting no change", "least_change_taken_as_resolved": "7%"}, "dielectric constant κ": {"bar": "missed, with an error in a change of 37% (45% among films), against a bar of 15% and 90% for predicting no change", "least_change_taken_as_resolved": "57%"}, "Tauc gap": {"bar": "missed, with an error in a change of 23%, against a bar of 9% and 39% for predicting no change", "least_change_taken_as_resolved": "26%"}, "mean bond length": {"bar": "missed, with an error in a change of 2.7% among films, against a bar of 2% and 22% for predicting no change", "least_change_taken_as_resolved": "4%"}, "mean coordination number": {"bar": "missed, with an error in a change of 13% (15% among films), against a bar of 10% and 69% for predicting no change", "least_change_taken_as_resolved": "17%"}}}, "atoms_in_the_cell": {"Al": 5, "La": 8, "O": 67, "Ta": 19}, "density_g_per_cm3": 7.059, "youngs_modulus_gpa": 98.123, "mean_coordination": 6.031, "mean_bond_length_angstrom": 2.127, "formation_energy_ev_per_atom": -3.282, "static_dielectric_constant": 17.714, "refractive_index": 2.041, "tauc_gap_ev": 5.039, "bulk_modulus_gpa": 88.228, "shear_modulus_gpa": 37.319, "electronic_dielectric_constant": 4.022, "hse06_gap_between_levels_at_gamma_ev": 4.911, "failures": [], "structure_from_the_learned_potential": {"cubic_cell_side_angstrom": 11.123, "positions_angstrom": {"Al": [[6.172, 0.445, 9.687], [8.57, 3.875, 2.435], [6.393, 1.936, 1.168], [0.231, 7.031, 7.112], [8.048, 6.301, 7.034]], "La": [[7.799, 8.36, 9.895], [3.704, 3.53, 10.805], [8.24, 4.727, 10.409], [0.605, 0.982, 1.105], [5.11, 8.19, 5.477], [3.341, 4.854, 6.765], [8.904, 6.786, 4.313], [9.918, 3.458, 7.076]], "O": [[3.868, 6.22, 4.792], [10.069, 0.268, 2.831], [4.775, 10.694, 6.414], [9.495, 5.138, 1.511], [2.363, 9.005, 9.585], [5.888, 1.89, 10.611], [10.313, 4.497, 9.098], [7.124, 7.161, 5.804], [4.728, 2.038, 1.845], [0.991, 5.287, 2.66], [5.934, 7.997, 3.025], [4.681, 10.603, 9.878], [1.122, 7.734, 0.503], [3.615, 1.247, 4.516], [7.585, 5.0, 3.506], [9.696, 6.885, 6.632], [4.053, 7.391, 7.693], [2.401, 4.055, 4.495], [0.615, 10.76, 9.925], [6.449, 10.244, 4.587], [10.597, 4.779, 4.847], [8.394, 9.169, 2.933], [3.965, 2.473, 6.901], [1.669, 2.175, 2.877], [6.651, 2.22, 5.939], [5.473, 7.441, 10.143], [10.578, 9.263, 4.584], [7.714, 3.395, 8.432], [6.18, 1.054, 8.018], [2.389, 10.405, 0.755], [9.85, 9.337, 9.228], [1.174, 9.817, 2.879], [10.866, 2.193, 5.118], [0.525, 7.265, 8.878], [9.953, 1.495, 10.848], [1.66, 11.035, 5.817], [2.906, 5.969, 9.804], [2.471, 7.377, 2.69], [7.201, 6.452, 0.571], [6.628, 9.119, 0.841], [7.226, 9.767, 7.307], [10.192, 2.942, 2.696], [10.515, 7.476, 2.613], [2.663, 0.437, 8.166], [7.497, 3.288, 1.19], [8.018, 2.638, 3.844], [5.728, 4.522, 6.484], [1.015, 5.423, 7.233], [2.017, 3.7, 8.927], [9.787, 1.242, 8.011], [0.835, 5.007, 0.059], [8.183, 4.73, 6.082], [5.064, 3.677, 4.022], [4.609, 10.237, 2.407], [9.917, 7.16, 10.863], [4.928, 4.019, 8.91], [8.588, 0.475, 5.467], [7.056, 0.533, 1.996], [10.474, 9.678, 0.749], [2.542, 1.552, 10.741], [3.148, 4.089, 1.953], [4.664, 5.956, 1.99], [7.82, 10.935, 9.866], [7.792, 6.35, 8.727], [3.142, 9.181, 4.267], [3.901, 8.209, 0.724], [1.287, 8.051, 6.161]], "Ta": [[0.335, 8.747, 10.227], [10.966, 6.3, 1.09], [0.962, 5.145, 9.264], [10.235, 9.387, 2.625], [6.52, 9.974, 2.6], [3.592, 2.605, 3.201], [2.832, 10.987, 9.934], [6.815, 0.026, 6.274], [3.376, 0.772, 6.385], [3.733, 7.582, 9.498], [3.125, 5.721, 3.12], [9.706, 0.248, 9.515], [3.021, 9.225, 2.117], [5.703, 7.347, 1.188], [0.553, 3.801, 3.738], [1.364, 9.445, 4.92], [9.476, 1.439, 4.151], [6.03, 3.032, 7.782], [6.736, 3.894, 4.896]]}}, "structure_relaxed_by_dft": {"cubic_cell_side_angstrom": 11.063, "positions_angstrom": {"Al": [[6.15, 0.392, 9.632], [8.532, 3.853, 2.423], [6.371, 1.908, 1.144], [0.222, 6.995, 7.073], [7.968, 6.261, 6.994]], "La": [[7.817, 8.288, 9.857], [3.683, 3.581, 10.778], [8.171, 4.641, 10.34], [0.556, 1.042, 1.092], [5.05, 8.164, 5.471], [3.345, 4.853, 6.79], [8.855, 6.762, 4.297], [9.897, 3.482, 7.033]], "O": [[3.843, 6.182, 4.783], [9.987, 0.268, 2.783], [4.723, 10.597, 6.443], [9.475, 5.083, 1.488], [2.314, 8.992, 9.511], [5.884, 1.858, 10.522], [10.28, 4.435, 9.109], [7.042, 7.095, 5.758], [4.722, 2.027, 1.815], [0.993, 5.26, 2.676], [5.836, 7.958, 2.994], [4.649, 10.511, 9.812], [1.143, 7.707, 0.522], [3.674, 1.209, 4.514], [7.552, 4.981, 3.475], [9.62, 6.858, 6.619], [4.039, 7.401, 7.639], [2.391, 3.999, 4.507], [0.597, 10.756, 9.88], [6.362, 10.205, 4.559], [10.51, 4.772, 4.813], [8.305, 9.09, 2.925], [3.983, 2.46, 6.909], [1.664, 2.118, 2.9], [6.603, 2.197, 5.885], [5.485, 7.402, 10.067], [10.477, 9.243, 4.565], [7.715, 3.337, 8.353], [6.182, 1.01, 7.97], [2.317, 10.358, 0.744], [9.839, 9.287, 9.108], [1.132, 9.751, 2.857], [10.83, 2.186, 5.093], [0.546, 7.199, 8.834], [9.847, 1.528, 10.764], [1.618, 11.032, 5.782], [2.923, 5.974, 9.726], [2.478, 7.331, 2.672], [7.176, 6.391, 0.571], [6.586, 9.074, 0.82], [7.19, 9.648, 7.258], [10.149, 2.915, 2.672], [10.46, 7.434, 2.599], [2.61, 0.476, 8.142], [7.446, 3.274, 1.183], [7.98, 2.64, 3.829], [5.711, 4.499, 6.479], [0.973, 5.372, 7.175], [2.07, 3.72, 8.838], [9.73, 1.237, 7.918], [0.932, 4.965, 0.085], [8.139, 4.708, 6.04], [5.013, 3.695, 3.987], [4.554, 10.213, 2.344], [9.906, 7.107, 10.802], [4.986, 4.041, 8.925], [8.542, 0.454, 5.443], [7.047, 0.533, 1.996], [10.366, 9.625, 0.708], [2.542, 1.59, 10.718], [3.088, 4.034, 1.964], [4.625, 5.884, 1.921], [7.792, 10.832, 9.813], [7.733, 6.284, 8.685], [3.106, 9.165, 4.222], [3.872, 8.179, 0.659], [1.268, 8.024, 6.13]], "Ta": [[0.339, 8.716, 10.184], [10.951, 6.24, 1.11], [0.969, 5.139, 9.226], [10.142, 9.341, 2.6], [6.455, 9.919, 2.586], [3.59, 2.552, 3.195], [2.804, 10.962, 9.907], [6.789, 0.004, 6.254], [3.352, 0.764, 6.375], [3.732, 7.605, 9.46], [3.114, 5.663, 3.11], [9.666, 0.253, 9.432], [2.975, 9.169, 2.095], [5.664, 7.299, 1.148], [0.557, 3.747, 3.764], [1.325, 9.428, 4.896], [9.424, 1.426, 4.129], [5.996, 2.993, 7.76], [6.696, 3.884, 4.872]]}}, "run_times": ["melt and quench on the learned potential PET-MAD-S 1.6 (with VASP's single points, to correct its pressure), 6 runs (99 to 100 atoms): 6,842 to 9,195 s each on 4 vCPUs (AMD EPYC).", "r²SCAN+rVV10 relaxation in VASP, 6 runs (99 to 100 atoms): 665 to 5,105 s each on 16 vCPUs (AMD EPYC).", "r²SCAN response to a field in VASP, 4 runs (99 to 100 atoms): 2,914 to 3,597 s each on 16 vCPUs (AMD EPYC).", "r²SCAN+rVV10 force constants in VASP, 4 runs (99 to 100 atoms): 870 to 1,198 s each on 16 vCPUs (AMD EPYC).", "r²SCAN+rVV10 elastic constants in VASP, 6 runs (99 to 100 atoms): 1,169 to 4,276 s each on 16 vCPUs (AMD EPYC, Intel Xeon).", "HSE06 levels in VASP, 4 runs (99 to 100 atoms): 320 to 437 s each on 16 vCPUs (AMD EPYC, Intel Xeon).", "r²SCAN optical spectrum in VASP, 4 runs (99 to 100 atoms): 879 to 1,413 s each on 16 vCPUs (AMD EPYC)."]}